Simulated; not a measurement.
{"formula": "BaSe", "space_group": "Fm-3m", "property": "the electronic and static permittivities, Born charges and optical vibrations at Γ", "method": {"name": "the dielectric response, starting from the crystal as relaxed in PBE+D3", "program": "our DFT code", "run_in": "PBE+D3", "as_run": ["Our DFT code calculated the response to a field and the vibrations at Γ by perturbation theory in PBE+D3, for the relaxed crystal. The k-mesh may be coarse for the vibrations. It wasn't refined further, since a small error in their forces would change the static permittivity by under 4%."], "by_quantity": ["birefringence: PBE+D3, of the electrons alone, at long wavelengths; in size", "refractive index: PBE+D3, of the electrons alone, at long wavelengths"], "in_general": "Perturbation theory gives the electronic permittivity and, except in most magnets, the Born charges. Where it can't take the ground state's functional, another stands in. Harmonic vibrations give the ions' part. Against measurements, r²SCAN's electronic permittivity was typically 5% off (HSE06's 2%), at worst 31% high or 66% low, and the top frequency 3%. Across 120 crystals, r²SCAN's static permittivity was typically 4% off below 20, and 21% above. Our DFT code gives the electrons' response and force constants. A repeat uses VASP. Our own scripts take slopes where runs give only forces or Berry phases, impose symmetry and sum rules, find the modes, and apply Gonze and Lee's formulas."}, "caution": "Some of these results are doubtful; see the notes after them.", "values": {"electronic_permittivity": 5.33, "static_permittivity": 13.3, "refractive_index": 2.308, "birefringence": 0, "lowest_optical_vibration_at_Γ_in_cm⁻¹": 108, "highest_vibration_at_Γ_without_the_longitudinal_shift_in_cm⁻¹": 108, "highest_vibration_at_Γ_with_the_longitudinal_shift_in_cm⁻¹": 170}, "structure": {"cell": {"a": 6.578}, "sites": [["Ba", "4a", 0, 0, 0], ["Se", "4b", 0.5, 0.5, 0.5]], "relaxed_in": "PBE+D3", "starting_structure": "a measured one from the Crystallography Open Database"}, "notes_on_the_results": {"notes": ["Our DFT code calculated the response to a field and the vibrations at Γ by perturbation theory in PBE+D3, for the relaxed crystal. The k-mesh may be coarse for the vibrations. It wasn't refined further, since a small error in their forces would change the static permittivity by under 4%.", "Electronic permittivity ε∞, with the ions held: 5.33. Well below the gap and above the vibrations, the mean gives a refractive index of 2.308.", "Born charges in e, as means over directions: Ba +2.59, Se −2.59.", "Static permittivity, with the ions free and the cell held: 13.3. The ions' part comes from the vibration at 108 cm⁻¹, whose kinetic energy is 63% Se and 37% Ba.", "Optical vibrations at Γ, without the longitudinal shift, in cm⁻¹: 108* (×3). Those marked * are infrared-active. With the field that a long polar wave brings, the highest frequency in any direction is 170 cm⁻¹."]}, "run_times": {"this_calculation": ["Our DFT code, PBE+D3 DFPT Γ-point phonons, permittivity and Born charges with their ground state (2 atoms, 6×6×6 k-mesh, 6×6×6 k-mesh for the field's response in a reduced basis): 31 s on 4 vCPUs (Intel Xeon)."]}}